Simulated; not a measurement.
{"formula": "Zr2Pd2AlBi", "space_group": "I-42d", "property": "refractive index and optical absorption", "method": {"name": "r²SCAN with spin–orbit coupling, by independent particles, with the shift that would give HSE06's gap without the coupling, and without excitons, local fields or phonons", "program": "dft", "known_error": "In our tests it missed 15 measured gaps of compounds of Tl, Pb or Bi by 0.4 eV on average, mostly too low, and eight refractive indices were 4% too high."}, "notes": ["Each transition is smeared by 0.1 eV, which limits how well an onset is placed.", "The onsets share the error of HSE06's gap. In our tests on nine compounds of Pd, Pt or Ir without moments, none an oxide, fluoride or chloride, HSE06 missed the measured gap by 0.3 eV on average, either way.", "The remaining notes are on the crystal's structure and ground state.", "In an intermetallic compound, boride, carbide or silicide of a transition metal, the gap in r²SCAN can be too wide as well as too narrow."], "values": {"refractive_index_at_long_wavelengths": 4.49, "electronic_permittivity": 20.1, "refractive_index_at_589_nm": 5.25, "refractive_index_at_589_nm_by_polarisation": {"across c": 5.14, "along c": 5.47}, "birefringence_at_long_wavelengths": 0.033, "birefringence_at_589_nm": 0.331, "abbe_number": null, "onset_of_direct_absorption_at_1_per_μm_eV": 0.92, "onset_above_band_gap_eV": 0.25, "onset_of_direct_absorption_at_10_per_μm_eV": 1.37, "direct_absorption_at_589_nm_per_μm": 49, "efficiency_of_an_ideal_solar_cell_0.5_μm_thick_by_direct_absorption_percent": 18.5}, "structure": {"cell": {"a": 6.343, "c": 12.669}, "sites": [["Zr", "8c", 0, 0, 0.2448], ["Pd", "8d", 0.2329, 0.25, 0.125], ["Al", "4a", 0, 0, 0], ["Bi", "4b", 0, 0, 0.5]], "relaxed_in": "r²SCAN", "starting_structure": "a calculated one from the Open Quantum Materials Database"}, "ground_state": {"method": "r²SCAN", "program": "dft", "energy_above_hull_meV_per_atom": 13, "magnetic_order": "none"}, "notes_on_the_results": {"notes": ["Every transition is moved up by 0.09 eV, which without the coupling would make the least direct gap 0.70 eV, as in HSE06. The coupling narrows r²SCAN's least direct gap by 0.03 eV, to 0.58 eV, which the shift makes 0.67 eV. It narrows r²SCAN's band gap by 0.03 eV, and the same change turns the 0.70 eV in HSE06 into 0.67 eV.", "The polarisations' onsets lie close together: their spread, from where one reaches 1 per μm to where all do, is 0.07 eV.", "Up to 8 eV, the mean ε₂, smoothed, has a peak of 26 at 2.3 eV.", "Light of 589 nm lies above the direct gap, so the index there is the real part of a complex one, which we haven't tested and which can change fast with the wavelength. The mean index doesn't rise from 656 nm to 486, where it is 5.30 and 4.28, so it has no Abbe number.", "Sunlight (AM1.5G) offers 61.1 mA/cm² above the band gap of 0.67 eV, of which a film 500 nm thick on a mirror, with no reflection at its front, absorbs 51.4. With only the radiative loss of a perfect absorber with that gap, a film's efficiency would be 18.5%.", "Without the coupling, by the same functional and shift, absorption would reach 1 per μm at 0.92 eV, which is 0.22 eV above its band gap of 0.70 eV; the spread between polarisations would be 0.10 eV; at 589 nm the absorption would be 48 per μm and the index 5.36; a film's efficiency would be 19.9%."]}, "run_times": {"this_property": ["r²SCAN single point (12 atoms, 36 k-points): 8 s on 4 vCPUs (AMD EPYC).", "HSE06 single point with band energies (12 atoms, 75 k-points, bands at 6 k-points): 69 s on 16 vCPUs (AMD EPYC).", "r²SCAN+SOC single point with band energies (12 atoms, 75 k-points, with a search for the band edges over many further k-points): 33 s on 16 vCPUs (AMD EPYC).", "r²SCAN+SOC ground state and band symmetries (12 atoms, 4×4×4 k-mesh): 63 s on 16 vCPUs (AMD EPYC).", "r²SCAN+SOC single point with independent-particle optics (12 atoms, 6×6×6 k-mesh, 18×18×18 k-mesh for the optics, 178 empty bands): 54 min on 32 vCPUs (AMD EPYC).", "r²SCAN single point with independent-particle optics (12 atoms, 6×6×6 k-mesh, 18×18×18 k-mesh for the optics, 89 empty bands): 6.0 min on 16 vCPUs (AMD EPYC).", "r²SCAN single point with independent-particle optics (12 atoms, 147 k-points, 89 empty bands): 10 min on 4 vCPUs (AMD EPYC).", "Together these used 32 vCPU-hours."]}}